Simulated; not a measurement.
{"property": "capture of carriers at a defect's level", "host": "diamond", "formula": "C", "space_group": "Fd-3m", "defect": "Mg on a site of C next to Sn on a site of C", "symbol": "Mg_C–Sn_C", "level": "(-1/-2)", "method": "Every value is calculated by DFT, and not measured, in our plane-wave PAW DFT code. Each is under its method's name: the screened hybrid HSE06; DD-r²SCAN, which is r²SCAN with a share of 1/ε∞ = 0.173 of unscreened exact exchange; the middle-range hybrid HISS; or plain r²SCAN, whose gap is too narrow. The cell has 216 sites, on r²SCAN's lattice, with a shifted 2×2×2 k-mesh and smooth cutoffs centred on 390 eV (HSE06, DD-r²SCAN, HISS and r²SCAN). Each charge's start came from a search of many sites, shapes and spins in r²SCAN and HSE06, on an earlier build. HSE06 relaxed those starts. To find two states that a downhill path joins, one charge's structure is then given the other charge and relaxed. Each method relaxed both states at those spins, and followed each along the line through the minima, with closed shells kept unpolarised. Lower electronic states were searched for at both minima's structures, and not at the other points. The points take a looser SCF tolerance than the default, which moved a test's energy by under 0.2 meV. Where the carrier leaves its orbital on the defect, the difference of the two curves is extended as a straight line. Levels have Kumagai and Oba's correction (Phys. Rev. B 89, 195205), and count from that method's own band edges. Cross-sections follow Alkauskas, Yan and Van de Walle (Phys. Rev. B 90, 075202), on each method's anharmonic curves. All take HSE06's electron–phonon coupling with the bands within 26 meV of the edge, uncorrected for the cell's charge, and a point charge's Sommerfeld factor at HSE06's harmonic mean mass. That analysis is by our own code. There is no spin–orbit coupling, dispersion term, vibrational entropy or narrowing of the gap by vibrations.", "lab_check": {"result": "This kind missed most of the marks that were set before it was compared with measurements. Only its levels passed. The figures are HSE06's, mostly for Si, Ge and GaN, and no gate oxide or silicon nitride was checked.", "levels": "Passed in HSE06 and DD-r²SCAN, and missed in the other two. 55 of 57 were found, and missed by 0.13 eV on average (10% of the gap), and by up to 0.67. DD-r²SCAN's missed by 0.13, HISS's by 0.18 and r²SCAN's by 0.28. Differences within a host missed by 0.14 eV, which is 90% of their mean size, though those over 0.2 eV had the right sign in 93% of pairs. The only three in oxides (Ga₂O₃ and ZnO) were all about 0.4 eV too shallow (34 to 71% of their depth). HSE06's gaps of GaN and AlN are 8% too narrow, and the other hybrids' 5 to 16% too wide. Oxides' gaps may be further off.", "relaxation_energies": "Missed. 20 were too large by 0.17 eV on average (53% of the measured mean), as an offset and not a factor, and the other hybrids' were larger still. In GaN about 0.07 eV of that comes from how the measured ones are defined. Changes within a host were good to 28%, and those over 0.1 eV had the right sign in 96% of pairs. Ten phonon energies were 37% too low, largely as they leave out the ions beyond the cell.", "light": "Missed. All 16 energies were too low, by 0.45 eV on average (17%; DD-r²SCAN's missed by 12% and HISS's by 11%) and by up to 1.3 in ZnO, though changes over 0.2 eV within a host all had the right sign. Ten widths in GaN were within 11% on average, but their order was unreliable.", "cross_sections": "Missed badly. 30 of 44 got a value. The 16 that release under three times their relaxation energy were off by a median factor of 10, and by up to 10⁵. The other 14 were off by a median factor of about 6,000, and by up to 10¹⁰ or more, nearly all too low, as were all 7 at attractive centres.", "barriers": "Missed. The cross-sections' own had a value for only 11, which missed by 0.02 eV on average, or as much as their size. Of the 16 classical barriers on the curves, 8 were under 0.1 eV, and the rest were 0.12 to 2.3 eV. So a high barrier or a small cross-section here doesn't show that the real capture is slow."}, "known_error": "A random sample, of 69 levels of 25 defects, was repeated in HSE06 in a cell about twice as large, at one k-point. In gaps over 2 eV the levels moved by 0.3% of the gap on average, the relaxation energies by 1.5% of their mean and the barriers by 5% of theirs. In narrower gaps those were 1.3%, 7% and 27%, the last mostly in a few cases. Cross-sections typically moved under twofold, but at worst by over 10⁵ (in Ge). By the later, fuller set of those repeats, about one in nine distances between the minima, and one in seven Huang–Rhys factors, moved by 10% or more. Searching 26 crossings in all coordinates changed their barriers by about 20% of their mean, and lowered 5 by over 0.1 eV. In a small cell, VASP's HSE06 repeated 172 sums of the two relaxation energies to 0.3% of their mean in the wider gaps, and to 0.5% in the narrower. In one more it ended in another electronic state, and was 55% higher. A barrier that rests on an extended curve is rough. Searching 61 defects again, with three times the random moves, found a lower state at 7 of their 183 stable charges (4%).", "definitions": "Q is the mass-weighted distance along the straight line from the higher charge's minimum (x = 0) to the lower's (x = 1). A charge's relaxation energy is its energy at the other's structure above its own minimum. Its phonon energy is from the cell's curvature along Q about that minimum, and its Huang–Rhys factor counts the phonons in its relaxation. A barrier on the curves is the least classical energy at which the two states meet, with the carrier at its band's edge. Tunnelling or a crossing off the line can make a real activation energy far lower, and a repulsive centre's field adds to it. Marcus's is (released − λ)²/4λ, for the mean relaxation energy λ, where the two are within twofold. A capture is inverted if it releases more than the final charge's relaxation energy. Light's energies are vertical ones, between the level and that band's edge. They're given where they lie in the gap and both charges keep the carrier on the defect, and don't show that it glows. A width is at half height, for a Gaussian. It takes one vibration along the line for all those in the cell, and so is narrower than they would give wherever soft and stiff ones both take part. A cross-section is for direct capture by many phonons alone, into one final structure, and is the coefficient over √(3kT/m), with the density-of-states mass. It leaves out capture through excited or hydrogen-like states, other vibrations, Auger capture and light, so a real one can be far larger. The carrier is taken to be in its band, though many oxides trap holes by themselves. A host's atom between the sites, with an empty site beside it, has sometimes just swung aside by about 1 Å, with its bonds whole. A small v is a vacancy.", "notes_with_values_in_HSE06_unless_they_name_another_method": ["Some of these results are doubtful; see the notes after them."], "band_gap_eV": {"HSE06": 5.29, "DD-r²SCAN": 5.59, "HISS": 6.02, "r²SCAN": 4.36}, "level_above_valence_band_eV": {"HSE06": 5.13, "DD-r²SCAN": 5.32, "HISS": 5.62, "r²SCAN": 4.56}, "distance_between_the_minima_u½Å": {"HSE06": 1.03, "DD-r²SCAN": 1.01, "HISS": 1.09, "r²SCAN": 0.93}, "longest_move_of_an_atom_Å": {"HSE06": 0.12, "DD-r²SCAN": 0.12, "HISS": 0.13, "r²SCAN": 0.11}, "states": [{"charge": -1, "net_spin_μB": 1, "structure_in_HSE06": "One Mg lies between the sites, with 9 C at 1.81 to 2.07 Å and 1 Sn at 2.30 Å. One Sn lies 0.52 Å from a 4-fold site of C, with 6 C at 1.99 to 2.31 Å and 1 Mg at 2.30 Å. A 4-fold site of C is empty, 1.29 Å from the Mg and 1.02 Å from the Sn. Those two atoms are 2.30 Å apart. Of the host's other atoms, these have drawn apart: C–C from 1.54 to 2.15 Å.", "relaxation_energy_eV": {"HSE06": 0.37, "DD-r²SCAN": 0.38, "HISS": 0.43, "r²SCAN": 0.31}, "phonon_energy_meV": {"HSE06": 55, "DD-r²SCAN": 57, "HISS": 57, "r²SCAN": 56}, "Huang_Rhys_factor": {"HSE06": 6.7, "DD-r²SCAN": 6.6, "HISS": 7.5, "r²SCAN": 5.6}}, {"charge": -2, "net_spin_μB": 0, "structure_in_HSE06": "One Mg lies between the sites, with 9 C at 1.80 to 2.08 Å and 1 Sn at 2.33 Å. One Sn lies 0.57 Å from a 4-fold site of C, with 6 C at 2.01 to 2.29 Å and 1 Mg at 2.33 Å. Those two atoms are 2.33 Å apart. Of the host's other atoms, these have drawn apart: C–C from 1.54 to 2.38 Å.", "relaxation_energy_eV": {"HSE06": 0.41, "DD-r²SCAN": 0.41, "HISS": 0.5, "r²SCAN": 0.32}, "phonon_energy_meV": {"HSE06": 57, "DD-r²SCAN": 58, "HISS": 59, "r²SCAN": 57}, "Huang_Rhys_factor": {"HSE06": 7.3, "DD-r²SCAN": 7.1, "HISS": 8.5, "r²SCAN": 5.7}}], "electron_capture": {"reaction": "Mg_C–Sn_C(-1) + e⁻ → Mg_C–Sn_C(-2)", "centre": "repulsive", "energy_released_eV": {"HSE06": 0.17, "DD-r²SCAN": 0.26, "HISS": 0.39, "r²SCAN": -0.21}, "barrier_on_the_curves_eV": {"HSE06": 0.04, "DD-r²SCAN": 0.01, "HISS": 0.01}, "Marcus's_barrier_eV": {"HSE06": 0.03, "DD-r²SCAN": 0.01, "HISS": 0.0, "r²SCAN": 0.22}, "absorbed_light_that_frees_the_carrier_eV": {"HSE06": 0.54, "DD-r²SCAN": 0.64, "HISS": 0.82, "r²SCAN": 0.11}, "direct_multiphonon_cross_section_at_300_K_cm²": {"HSE06": 1.7e-19, "DD-r²SCAN": 4.3e-19, "HISS": 6.4e-19}, "its_range_among_the_hybrids_in_decades": 0.6, "in_HSE06": {"coupling_eV_per_u½Å": 0.028, "coupling_taken_at": "Mg_C–Sn_C(-2)", "Sommerfeld_factor_at_300_K": 0.00065, "coefficient_at_300_K_cm³_per_s": 2.9e-12, "cross_section_cm²": {"150 K": 1.7e-20, "450 K": 5.1e-19}, "its_activation_energy_near_300_K_eV": 0.08}}, "hole_capture": {"reaction": "Mg_C–Sn_C(-2) + h⁺ → Mg_C–Sn_C(-1)", "centre": "attractive", "energy_released_eV": {"HSE06": 5.13, "DD-r²SCAN": 5.32, "HISS": 5.62, "r²SCAN": 4.56}, "barrier_on_the_curves_eV": {"HSE06": "over 2.5", "DD-r²SCAN": "over 2.5", "HISS": "over 2.5", "r²SCAN": "over 2.5"}, "Marcus's_barrier_eV": {"HSE06": "over 2.5", "DD-r²SCAN": "over 2.5", "HISS": "over 2.5", "r²SCAN": "over 2.5"}, "emitted_light_eV": {"HSE06": 4.76, "DD-r²SCAN": 4.95, "HISS": 5.2, "r²SCAN": 4.25}, "its_width_at_0_K_eV": {"HSE06": 0.31, "DD-r²SCAN": 0.32, "HISS": 0.34, "r²SCAN": 0.3}, "doubts_on_the_cross_section": "In HSE06 the capture releases over three times its relaxation energy, where one vibration gives far too little, and other routes usually take over. An attractive centre often captures much faster through its hydrogen-like states.", "direct_multiphonon_cross_section_at_300_K_cm²": {"HSE06": "under 1e-24", "DD-r²SCAN": "under 1e-24", "HISS": "under 1e-24", "r²SCAN": "under 1e-24"}, "in_HSE06": {"coupling_eV_per_u½Å": 0.026, "coupling_taken_at": "Mg_C–Sn_C(-1)", "Sommerfeld_factor_at_300_K": 32.0}}, "agreement_between_methods": {"the_level_lies": {"in the gap's upper half": "HSE06, DD-r²SCAN and HISS", "outside the gap": "r²SCAN"}, "the_lower_barrier_on_the_curves_is": {"the electron's": "HSE06, DD-r²SCAN, HISS and r²SCAN"}, "the_electron's_capture_is": {"not inverted": "HSE06, DD-r²SCAN, HISS and r²SCAN"}, "the_hole's_capture_is": {"inverted": "HSE06, DD-r²SCAN, HISS and r²SCAN"}, "range_of_λ_among_the_hybrids_as_percent_of_its_mean": 17}, "atoms_in_HSE06": {"orbital_that_takes_the_carrier": "By Löwdin's projections at x = 0.5 and one k-point, which can make like atoms differ, it has 37% on C3 (mostly p) and 27% on C7 (mostly p), and 7% on the half of the atoms that is furthest from the defect.", "bonds_and_near_distances_that_change_most_Å_from_-1_to_-2": ["C3–C7 2.15 → 2.38", "C1–Mg1 1.959 → 2.040", "C7–Mg1 1.990 → 1.941", "C7–C5 1.527 → 1.485", "C11–C3 1.551 → 1.510", "C1–Sn1 2.247 → 2.210", "C4–Sn1 2.285 → 2.253"], "columns": "atom | place at x = 0, in Å from the defect's middle | move to x = 1, in Å | moments at x = 0 and 1, in μB", "nearest_atoms": ["Mg1 | 0.64 -0.66 0.76 | -0.01 -0.03 0.11 | 0.03 0.00", "Sn1 | -0.62 0.62 -0.68 | 0.02 -0.03 0.03 | 0.01 0.00", "C1 | 0.94 -0.93 -1.15 | 0.00 0.01 0.02 | 0.00 0.00", "C2 | 0.98 1.17 0.90 | 0.01 -0.01 0.00 | 0.01 0.00", "C3 | -0.29 -1.97 1.59 | -0.07 -0.07 -0.08 | 0.32 0.00", "C4 | -1.18 -0.99 0.84 | -0.01 -0.03 -0.02 | 0.02 0.00", "C5 | 1.88 0.19 1.81 | 0.02 0.02 0.03 | 0.03 0.00", "C6 | 1.80 -1.79 -0.17 | -0.01 0.01 0.01 | 0.01 0.00", "C7 | 1.02 -0.68 2.72 | 0.07 0.06 0.04 | 0.25 0.00", "C8 | -1.92 -0.13 -1.98 | 0.00 0.01 0.00 | 0.00 0.00", "C9 | -1.91 1.93 0.09 | 0.00 0.00 -0.01 | 0.00 0.00", "C10 | 0.15 1.93 -1.97 | -0.01 -0.01 0.01 | 0.00 0.00", "C11 | 0.80 -2.71 0.77 | -0.03 -0.01 -0.01 | 0.02 0.00"]}, "curves_in_HSE06": {"columns": "x | Q in u½Å | the cell's energy in eV above its own minimum, of Mg_C–Sn_C(-1) | of Mg_C–Sn_C(-2). Brackets mark a point that the curve leaves out, as one charge's electrons are changing their state there or before it, and a dash one that wasn't obtained.", "points": ["-1.99 | -2.06 | (1.140) | (2.453)", "-1.23 | -1.28 | 0.579 | (1.801)", "-0.60 | -0.62 | 0.144 | 1.026", "0.00 | 0.00 | 0.000 | 0.415", "0.25 | 0.26 | 0.024 | 0.235", "0.50 | 0.52 | 0.096 | 0.105", "0.75 | 0.78 | 0.212 | 0.026", "1.00 | 1.03 | 0.372 | 0.000", "1.58 | 1.63 | 0.895 | 0.138", "2.21 | 2.28 | 1.686 | 0.595", "2.86 | 2.96 | 2.735 | 1.394", "3.56 | 3.68 | 4.097 | 2.595"]}, "host_crystal": {"primitive_cell_Å": ["0.0000 1.7799 -1.7799", "-1.7799 -1.7799 0.0000", "0.0000 1.7799 1.7799"], "supercell_matrix": [[-3, 0, 3], [-3, 0, -3], [-3, -6, -3]], "nearest_image_Å": 10.7, "means_over_directions_in_r²SCAN": {"optical_permittivity": 5.78, "static_permittivity": 5.78}, "masses_of_one_band_and_valley_in_HSE06": {"electron": {"density_of_states": 0.48, "harmonic_mean": 0.37}, "hole": {"density_of_states": 0.61, "harmonic_mean": 0.33}}}, "notes_on_the_results": {"notes_with_values_in_HSE06_unless_they_name_another_method": ["In Mg_C–Sn_C(-1), Mg has left its site.", "In Mg_C–Sn_C(-2), Mg has left its site.", "In Mg_C–Sn_C(-2) an atom lies just far enough off its site that our test doesn't count it as the named defect.", "In r²SCAN the level lies outside the gap, so one of the two charges would give up its carrier to a band."]}, "run_times": ["HSE06 relaxation and search for lower electronic states in our DFT code, 3 runs (216 atoms): 24 to 29 s each on one H100.", "HSE06 in our DFT code: both charges' relaxations, the points of both curves, and the searches for lower electronic states (216 atoms): 204 s on one H100.", "HSE06 relaxation of the perfect supercell, and band edges in the primitive cell, in our DFT code (216 atoms): 9 s on one H200.", "HSE06 electron–phonon couplings with the band edges in our DFT code (216 atoms): 128 s on one H100.", "DD-r²SCAN in our DFT code: both charges' relaxations, the points of both curves, and the searches for lower electronic states (216 atoms): 198 s on one H100.", "DD-r²SCAN relaxation of the perfect supercell, and band edges in the primitive cell, in our DFT code (216 atoms): 15 s on one H200.", "HISS in our DFT code: both charges' relaxations, the points of both curves, and the searches for lower electronic states (216 atoms): 205 s on one H100.", "HISS relaxation of the perfect supercell, and band edges in the primitive cell, in our DFT code (216 atoms): 27 s on one H200.", "r²SCAN in our DFT code: both charges' relaxations, the points of both curves, and the searches for lower electronic states (216 atoms): 1,167 s on 32 vCPUs (AMD EPYC 9755).", "r²SCAN relaxation of the perfect supercell, and band edges in the primitive cell, in our DFT code (216 atoms): 27 s on 32 vCPUs (Intel Xeon)."]}